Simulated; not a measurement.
{"material": "amorphous SiO₂/largely crystalline HfO₂ with an oxide layer of 75% Pm and 25% Pb", "family": "dipole layers between amorphous silica and largely crystalline hafnia", "design": {"dopant": "Pm", "codopant": "Pb", "share": 25}, "added_cations_1e14_per_cm2": {"Pb": 1.81, "Pm": 5.44}, "method": "Learned potentials made this structure. NEP89 quenched the two films, and PET-MAD relaxed them, and then, with every mass set to 25 u, melted the middle of the stack at 5000 K, held it at 3200 K for 4.5 ps, cooled it to 1400 K in 9 ps and then to 100 K, and relaxed it. r²SCAN in our DFT code at 500 eV (PAW, Γ point, dipole correction) then relaxed it for up to 12 steps, towards 0.12 eV/Å. Atoms tagged 0 stayed where the potentials put them, and those tagged 2 moved as one body. The undoped stacks' and crystalline oxides' values were calculated beforehand in our DFT code, with the same PAW files. A threshold shift is the vacuum step of a blank, which is the same stack with a layer of HfO₂, less this stack's. The learned potential is poor for open 4f shells, so it melted La in place of Pm, and only the DFT relaxation tells the two apart. There Pm is trivalent, with its 4f electrons held in the core, so their levels are left out of the gap.", "check_against_measurements": "This method missed its check: for six elements, differences between mean shifts were 0.32 V off, where 0.25 was allowed and predicting no change gives 0.44. That supports a large change's direction, and not its size. The other quantities are unchecked. No measured shift was compared for Pb. No measured shift was compared for Pm.", "limits": "There is no silicon channel, gate metal or fixed charge, and the layer was put at the interface by hand. The potentials have no explicit long-range electrostatics. PET-MAD's energies favour large dipoles more than r²SCAN's do, so it probably exaggerates differences between layers. The slab's free faces can set its gap. The melt's height is fixed by an assumed volume for each oxide, which the added thickness mostly repeats.", "note": "This is one small glass. Its step scatters from glass to glass by 0.6 to 1.2 V, depending on the layer, so only the mean of many is a prediction. A state's shares are as our DFT code divides it among the atoms, and another division would give other shares.", "caution": "Some of these results are doubtful; see the notes after them.", "zero_of_the_shifts": "The blank only adds HfO₂ to HfO₂, which should shift nothing, yet its vacuum step lies 0.26 ± 0.05 V from that of the stack with no layer, for an unknown cause. So the zero of these shifts is unsure by about that much, and those from the blank were mostly more negative than the measured ones.", "threshold_shift_of_all_cells_V": {"mean": -0.621, "standard_error": 0.069, "cells": 128, "mean_from_the_stack_with_no_layer": -0.356}, "r2SCAN": {"vacuum_step_hafnia_less_silica_eV": -1.816, "slab_gap_eV": 3.264, "highest_filled_state_shares": {"Si": 0.0, "O": 0.94, "Hf": 0.01, "Pm": 0.04, "Pb": 0.0}, "lowest_empty_state_shares": {"Si": 0.02, "O": 0.44, "Hf": 0.02, "Pm": 0.06, "Pb": 0.46}, "threshold_shift_V": -0.586, "largest_force_left_eV_per_angstrom": 0.054, "dopants": {"Pb": {"effective_coordination_number": 2.85, "oxygen_bond_angstrom": 2.405, "share_of_its_oxygens_on_Si": 0.5, "share_of_its_oxygens_on_Hf": 0.33}, "Pm": {"effective_coordination_number": 5.18, "oxygen_bond_angstrom": 2.352, "share_of_its_oxygens_on_Si": 0.48, "share_of_its_oxygens_on_Hf": 0.55}}, "Si_O_Si_bridges": 42, "oxygens_on_one_Si": 12, "O_O_bonds": 0}, "structure_from_the_learned_potentials": {"cell_angstrom": [10.5, 10.5, 30.0], "elements": "Si O O O O O Si Si Si O O Si O O O O Si O Si O O Si Si O O O Si O O Si O O Si Si O Si O Si O O Si Si Si O O O O O Si O O O O O O O O O Si O O O Si O Si O Si O O O Si O Hf Hf Hf O O O O O O O O O O O O Hf Hf Hf O O Hf Hf Hf O Hf Hf O Hf Hf O O O O O Hf O O O Hf Hf O Hf O O O Hf O Hf O O O O O O O O Hf O O O O O O Hf Hf Hf O Hf O O O O Pm O O O O Pm Pm O Pb Pm O O O O O O Pb Pm Pm", "tags": "1110001011101001010110000001010001111000110010010101001010110110100101012222112221122111111211222121212111221111211122122111122222122121222111221111111111111111111", "positions_angstrom": [[9.954, 6.567, 11.054], [9.101, 5.533, 10.098], [4.292, 0.247, 9.905], [1.648, 9.165, 5.858], [3.771, 7.743, 5.48], [7.476, 1.032, 6.121], [3.972, 0.221, 13.426], [8.667, 5.42, 8.534], [6.523, 4.502, 13.232], [7.302, 9.494, 15.659], [0.098, 8.966, 15.844], [5.131, 8.196, 6.267], [9.056, 7.087, 16.662], [7.151, 5.95, 8.414], [3.136, 3.356, 7.423], [3.871, 9.618, 12.226], [9.757, 3.975, 6.512], [0.131, 3.172, 11.704], [4.71, 3.02, 7.395], [5.516, 10.469, 14.038], [1.708, 4.26, 9.638], [0.182, 9.459, 6.474], [2.316, 7.725, 6.176], [6.136, 0.165, 8.143], [9.752, 8.157, 6.136], [8.655, 4.036, 7.7], [6.038, 0.501, 6.583], [8.992, 6.897, 12.299], [9.465, 2.635, 5.706], [1.279, 4.198, 11.215], [4.958, 1.707, 6.457], [1.26, 6.576, 5.757], [10.224, 6.617, 6.321], [3.524, 9.518, 10.642], [1.934, 9.756, 10.47], [5.573, 1.144, 9.39], [2.917, 0.042, 14.62], [5.891, 5.716, 7.425], [1.317, 1.88, 8.725], [0.708, 3.971, 7.229], [7.602, 7.107, 13.061], [3.796, 3.344, 12.969], [0.189, 0.71, 8.883], [9.818, 6.382, 7.893], [8.183, 0.562, 13.642], [0.458, 9.828, 8.05], [9.933, 0.17, 5.758], [6.707, 1.329, 10.498], [9.016, 1.282, 6.474], [3.768, 1.722, 12.844], [6.062, 6.858, 6.251], [10.163, 0.279, 10.358], [9.345, 1.273, 8.095], [4.539, 5.926, 8.317], [3.753, 7.97, 10.098], [2.402, 7.455, 7.786], [7.128, 8.65, 13.072], [9.585, 5.311, 5.583], [0.464, 9.473, 11.089], [2.671, 3.974, 11.996], [4.741, 8.423, 7.838], [10.418, 8.034, 10.522], [7.916, 6.07, 16.055], [5.104, 2.772, 8.939], [7.094, 9.951, 14.074], [5.697, 9.625, 5.76], [1.774, 3.389, 8.294], [0.752, 5.73, 11.56], [5.662, 4.224, 6.825], [6.2, 4.622, 14.798], [3.788, 7.325, 8.593], [6.487, 6.043, 12.557], [4.432, 4.508, 24.08], [7.932, 9.761, 24.098], [6.181, 1.844, 22.984], [7.932, 0.729, 22.706], [2.653, 7.255, 20.815], [8.443, 2.446, 18.632], [6.183, 8.466, 24.468], [4.433, 3.255, 22.496], [7.935, 8.51, 22.513], [2.417, 9.751, 20.442], [6.175, 7.713, 20.706], [6.179, 5.656, 24.513], [6.178, 0.41, 24.52], [3.828, 2.496, 18.691], [6.214, 2.459, 20.8], [2.861, 5.761, 19.018], [4.223, 8.606, 20.356], [6.218, 6.46, 18.912], [3.417, 5.065, 17.164], [4.432, 0.728, 22.698], [8.81, 9.131, 17.098], [0.981, 3.342, 20.31], [4.431, 9.762, 24.095], [0.931, 0.729, 22.699], [0.931, 4.51, 24.086], [8.069, 3.361, 20.383], [4.434, 8.508, 22.512], [9.661, 0.798, 19.064], [7.93, 4.508, 24.084], [2.646, 4.512, 20.618], [2.681, 0.412, 24.516], [9.824, 4.474, 20.496], [4.343, 7.432, 18.714], [2.734, 1.986, 20.921], [2.683, 7.098, 22.993], [9.678, 3.216, 24.459], [9.657, 1.999, 20.837], [1.006, 1.723, 18.928], [4.393, 3.333, 20.403], [0.83, 8.513, 20.336], [9.684, 8.469, 24.469], [8.146, 8.747, 20.393], [6.477, 6.314, 16.858], [9.375, 0.615, 16.871], [7.932, 5.984, 22.7], [9.681, 1.847, 22.988], [1.191, 4.511, 18.588], [9.683, 7.099, 22.994], [2.683, 5.657, 24.513], [7.942, 10.109, 18.856], [4.636, 10.183, 19.205], [9.661, 7.327, 20.757], [0.028, 9.295, 18.464], [2.683, 3.217, 24.451], [0.927, 3.256, 22.502], [9.683, 0.412, 24.52], [2.682, 1.845, 22.982], [7.931, 3.256, 22.498], [4.86, 5.084, 19.576], [9.681, 5.657, 24.514], [0.933, 5.981, 22.7], [9.797, 9.913, 20.708], [0.932, 8.507, 22.512], [1.624, 8.626, 17.018], [0.932, 9.763, 24.094], [6.182, 7.099, 22.992], [6.18, 3.214, 24.453], [2.887, 0.794, 19.216], [8.639, 4.63, 16.315], [4.724, 1.614, 16.325], [4.433, 5.981, 22.695], [2.682, 8.469, 24.466], [4.42, 5.988, 15.445], [0.627, 2.621, 15.076], [3.469, 3.96, 14.44], [5.288, 3.759, 12.469], [0.295, 9.736, 12.632], [0.346, 0.398, 14.589], [4.765, 10.025, 16.538], [7.952, 3.758, 12.973], [7.721, 2.397, 16.504], [9.735, 5.772, 18.592], [7.87, 6.673, 14.573], [7.913, 7.664, 18.725], [1.406, 7.25, 18.57], [7.502, 5.011, 19.382], [2.459, 10.396, 17.408], [3.201, 7.978, 16.04], [10.18, 4.341, 14.129], [8.496, 1.896, 11.638], [2.827, 2.817, 16.429]]}, "structure_after_r2SCAN": {"cell_angstrom": [10.5, 10.5, 30.0], "elements": "Si O O O O O Si Si Si O O Si O O O O Si O Si O O Si Si O O O Si O O Si O O Si Si O Si O Si O O Si Si Si O O O O O Si O O O O O O O O O Si O O O Si O Si O Si O O O Si O Hf Hf Hf O O O O O O O O O O O O Hf Hf Hf O O Hf Hf Hf O Hf Hf O Hf Hf O O O O O Hf O O O Hf Hf O Hf O O O Hf O Hf O O O O O O O O Hf O O O O O O Hf Hf Hf O Hf O O O O Pm O O O O Pm Pm O Pb Pm O O O O O O Pb Pm Pm", "tags": "1110001011101001010110000001010001111000110010010101001010110110100101012222112221122111111211222121212111221111211122122111122222122121222111221111111111111111111", "positions_angstrom": [[10.004, 6.48, 11.11], [9.135, 5.537, 10.088], [4.317, 0.248, 9.949], [1.648, 9.165, 5.858], [3.771, 7.743, 5.48], [7.476, 1.032, 6.121], [3.899, -0.042, 13.51], [8.667, 5.42, 8.534], [6.52, 4.16, 13.239], [7.162, 9.102, 15.757], [0.073, 8.507, 15.801], [5.131, 8.196, 6.267], [9.053, 6.621, 16.712], [7.151, 5.95, 8.414], [3.136, 3.356, 7.423], [3.889, 9.476, 12.22], [9.757, 3.975, 6.512], [0.033, 2.998, 11.672], [4.71, 3.02, 7.395], [5.388, 10.082, 14.182], [1.694, 4.199, 9.678], [0.182, 9.459, 6.474], [2.316, 7.725, 6.176], [6.136, 0.165, 8.143], [9.752, 8.157, 6.136], [8.655, 4.036, 7.7], [6.038, 0.501, 6.583], [9.025, 6.818, 12.336], [9.465, 2.635, 5.706], [1.216, 4.018, 11.238], [4.958, 1.707, 6.457], [1.26, 6.576, 5.757], [10.224, 6.617, 6.321], [3.527, 9.511, 10.647], [1.933, 9.806, 10.556], [5.607, 1.145, 9.413], [2.78, -0.362, 14.62], [5.891, 5.716, 7.425], [1.317, 1.88, 8.725], [0.708, 3.971, 7.229], [7.628, 6.777, 13.109], [3.726, 3.121, 13.042], [0.189, 0.71, 8.883], [9.818, 6.382, 7.893], [8.017, 0.209, 13.717], [0.458, 9.828, 8.05], [9.933, 0.17, 5.758], [6.764, 1.289, 10.508], [9.016, 1.282, 6.474], [3.727, 1.498, 13.057], [6.062, 6.858, 6.251], [10.123, 0.208, 10.321], [9.345, 1.273, 8.095], [4.539, 5.926, 8.317], [3.719, 7.973, 10.083], [2.402, 7.455, 7.786], [6.99, 8.262, 13.205], [9.585, 5.311, 5.583], [0.453, 9.47, 11.123], [2.572, 3.671, 12.053], [4.741, 8.423, 7.838], [10.529, 7.961, 10.643], [7.901, 5.627, 16.054], [5.104, 2.772, 8.939], [6.971, 9.578, 14.176], [5.697, 9.625, 5.76], [1.774, 3.389, 8.294], [0.739, 5.556, 11.638], [5.662, 4.224, 6.825], [6.213, 4.352, 14.807], [3.788, 7.325, 8.593], [6.618, 5.664, 12.521], [4.394, 4.092, 24.03], [7.894, 9.344, 24.048], [6.143, 1.427, 22.934], [7.894, 0.312, 22.656], [2.632, 6.852, 20.771], [8.356, 1.994, 18.583], [6.145, 8.05, 24.418], [4.395, 2.839, 22.446], [7.897, 8.094, 22.463], [2.392, 9.348, 20.37], [6.138, 7.311, 20.665], [6.141, 5.239, 24.463], [6.14, -0.007, 24.47], [3.734, 2.123, 18.638], [6.166, 2.027, 20.762], [2.809, 5.351, 19.027], [4.185, 8.207, 20.285], [6.191, 6.042, 18.895], [3.393, 4.668, 17.185], [4.394, 0.311, 22.648], [8.772, 8.684, 17.071], [0.929, 2.936, 20.257], [4.393, 9.346, 24.045], [0.893, 0.313, 22.649], [0.893, 4.093, 24.036], [8.021, 2.929, 20.319], [4.396, 8.091, 22.462], [9.618, 0.395, 18.987], [7.892, 4.092, 24.034], [2.605, 4.088, 20.609], [2.644, -0.004, 24.466], [9.766, 4.044, 20.476], [4.311, 7.007, 18.684], [2.698, 1.552, 20.868], [2.645, 6.682, 22.943], [9.64, 2.8, 24.409], [9.612, 1.576, 20.78], [0.959, 1.325, 18.857], [4.35, 2.908, 20.354], [0.794, 8.126, 20.284], [9.647, 8.052, 24.419], [8.12, 8.341, 20.354], [6.455, 5.939, 16.844], [9.368, 0.174, 16.8], [7.894, 5.567, 22.65], [9.643, 1.43, 22.938], [1.124, 4.141, 18.582], [9.645, 6.683, 22.944], [2.645, 5.24, 24.463], [7.925, 9.68, 18.812], [4.567, 9.757, 19.056], [9.642, 6.906, 20.702], [0.0, 8.876, 18.422], [2.645, 2.8, 24.401], [0.889, 2.84, 22.452], [9.645, -0.005, 24.47], [2.644, 1.429, 22.932], [7.893, 2.84, 22.448], [4.833, 4.664, 19.57], [9.643, 5.24, 24.464], [0.895, 5.565, 22.65], [9.771, 9.505, 20.663], [0.894, 8.09, 22.462], [1.586, 8.169, 16.981], [0.894, 9.347, 24.044], [6.144, 6.682, 22.942], [6.142, 2.798, 24.403], [2.823, 0.395, 19.13], [8.587, 4.179, 16.359], [4.586, 1.277, 16.268], [4.395, 5.565, 22.645], [2.644, 8.052, 24.416], [4.421, 5.629, 15.543], [0.714, 2.235, 15.104], [3.403, 3.787, 14.496], [5.205, 3.523, 12.515], [0.126, 9.863, 12.624], [0.399, 0.022, 14.744], [4.607, 9.668, 16.506], [7.893, 3.302, 13.027], [7.59, 2.01, 16.429], [9.678, 5.408, 18.66], [7.984, 6.274, 14.584], [7.893, 7.235, 18.716], [1.339, 6.824, 18.547], [7.492, 4.6, 19.328], [2.366, 9.965, 17.346], [3.233, 7.596, 16.04], [10.217, 3.936, 14.134], [8.523, 1.488, 11.8], [2.803, 2.55, 16.419]]}, "notes_on_the_results": {"known_limit": "Where our DFT code holds a lanthanide's 4f shell in the core, it uses pslibrary's PAW files with an added f projector. That projector was set by agreement with VASP, so a repeat in VASP isn't wholly independent. "}, "run_times": ["melt and quench of 2 cells with the learned potential PET-MAD, 64 runs (163 atoms): 2,333 to 4,987 s each on 4 vCPUs (AMD EPYC, Intel Xeon).", "r²SCAN relaxation in our DFT code, 128 runs (163 atoms): 156 to 1,598 s each on 16 vCPUs (AMD EPYC, Intel Xeon).", "HSE06 single point in our DFT code, 4 runs (163 atoms): 1,265 to 1,348 s each on 16 vCPUs (AMD EPYC, Intel Xeon)."]}